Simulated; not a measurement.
{"formula": "InAl3Te4", "space_group": "P6_3mc", "property": "band gap", "method": {"name": "HSE06, without phonons or spin–orbit coupling, but for the values that name the coupling", "program": "dft", "known_error": "In our tests on 150 semiconductors to which it gave 1 to 4 eV, HSE06 missed the measured gap by 0.3 eV on average, and was up to about 1 eV too narrow in ionic ones."}, "notes": ["The change that spin–orbit coupling makes to the gap is from HSE06 made self-consistent with it.", "In our tests on 16 gaps under 4 eV, HSE06 with the coupling was 0.2 eV narrower than measured on average, and it can be 1 eV narrower in an ionic crystal."], "values": {"band_gap_eV": 1.39, "gap_type": "indirect", "valence_top_at": "Γ", "conduction_bottom_at": "M", "least_direct_gap_eV": 2.0, "least_direct_gap_at": "Γ", "band_gap_with_spin_orbit_eV": 1.28, "least_direct_gap_with_spin_orbit_eV": 1.89}, "structure": {"cell": {"a": 4.131, "c": 34.981}, "sites": [["In", "2a", 0, 0, 0], ["Al", "2a", 0, 0, 0.0758], ["Al", "2b", "1/3", "2/3", 0.2494], ["Al", "2b", "1/3", "2/3", 0.3227], ["Te", "2a", 0, 0, 0.2138], ["Te", "2a", 0, 0, 0.3581], ["Te", "2b", "1/3", "2/3", 0.1113], ["Te", "2b", "1/3", "2/3", 0.9576]], "relaxed_in": "r²SCAN+rVV10", "starting_structure": "a calculated one, made by putting other elements into a structure from the Materials Project or the Crystallography Open Database and relaxing it with the learned potential PET-OMat"}, "ground_state": {"method": "r²SCAN+rVV10", "program": "dft", "energy_above_hull_meV_per_atom": 15, "band_gap_eV": 1.06, "band_gap_with_spin_orbit_eV": 0.96, "magnetic_order": "none"}, "run_times": {"this_property": ["HSE06 single point with band energies (16 atoms, 49 k-points, bands at 5 k-points): 1.8 min on 16 vCPUs (Intel Xeon).", "HSE06 single point (16 atoms, 16 k-points): 19 s on 16 vCPUs (AMD EPYC).", "HSE06+SOC single point (16 atoms, 16 k-points): 2.2 min on 16 vCPUs (AMD EPYC).", "Together these used 69 vCPU-minutes."]}}